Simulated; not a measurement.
{"formula": "Y3Au2Ga4", "space_group": "C2/m", "property": "electric field gradients and quadrupole couplings", "method": {"name": "r²SCAN", "program": "dft", "known_error": "These runs use's own PAW data, which differ from the ground state's."}, "notes": ["The gradients are for atoms at rest. Vzz is the tensor's principal value of largest size. A coupling is the size of eQVzz/h, for the isotope's tabulated quadrupole moment Q (Stone, IAEA, INDC(NDS)-0833, 2021). A site's number counts its element's sites in the structure's order.", "Spin–orbit coupling is left out, which can move the gradients at and beside Au. In our tests it moved some heavy elements' by next to nothing, and Bi's in Bi₂Se₃ by over half."], "caution": "Some of these results are doubtful; see the notes after them.", "structure": {"cell": {"a": 10.651, "b": 4.46, "c": 8.423, "beta": 111.62}, "sites": [["Y", "2a", 0, 0, 0], ["Y", "4i", 0.3268, 0, 0.3446], ["Au", "4i", 0.3975, 0, 0.7282], ["Ga", "4i", 0.0267, 0, 0.3644], ["Ga", "4i", 0.2587, 0, 0.9243]], "relaxed_in": "r²SCAN", "starting_structure": "a calculated one from the Alexandria database"}, "values": {"sites": {"Y1": {"Vzz_1e21_V_per_m2": -2.99, "asymmetry": 1.0}, "Y2": {"Vzz_1e21_V_per_m2": -2.84, "asymmetry": 0.59}, "Au": {"Vzz_1e21_V_per_m2": 37.2, "asymmetry": 0.18, "Vzz_axis": "at 88° to its shortest bond (to Ga)", "isotope": "197Au", "quadrupole_coupling_size_MHz": 492, "highest_NQR_line_MHz": 247}, "Ga1": {"Vzz_1e21_V_per_m2": 7.18, "asymmetry": 0.29, "isotope": "69Ga", "quadrupole_coupling_size_MHz": 29.7, "highest_NQR_line_MHz": 15.1}, "Ga2": {"Vzz_1e21_V_per_m2": 6.33, "asymmetry": 0.91, "isotope": "69Ga", "quadrupole_coupling_size_MHz": 26.2, "highest_NQR_line_MHz": 14.8}}}, "ground_state": {"method": "r²SCAN", "program": "dft", "energy_above_hull_meV_per_atom": 24, "magnetic_order": "none"}, "notes_on_the_results": {"notes": ["By Löwdin's projections in the DFT code, Au's d orbitals hold 9.53 electrons, and dxy + dx²−y² − (dxz + dyz)/2 − dz² is −0.06, with z along the axis of Vzz. These counts move charge from anions to cations, so they compare only between sites with like neighbours, and to about 0.03 electron. A positive imbalance makes Vzz more positive, but uneven p orbitals, which aren't counted, often outweigh it.", "The gradient at Au is less sure than the known error says. Those of linear gold(I) were 11 to 38% too small, and those of square-planar gold(III) up to 1.9 mm/s off, most of all where the measured one is near zero.", "At Y1, Y2, Ga1 and Ga2, a coarser mesh of k-points may change the gradient by up to a quarter, or by 0.04 × 10²¹ V/m² where it is small.", "Where the asymmetry is near 1, Vzz's sign and axis say little."]}, "run_times": {"this_property": ["r²SCAN single point with electric field gradients (9 atoms, 2,268 k-points): 44 s on 16 vCPUs (Intel Xeon).", "r²SCAN single point with electric field gradients on a coarser k-mesh as a check (9 atoms, 960 k-points): 2.5 min on 4 vCPUs (Intel Xeon).", "r²SCAN single point (9 atoms, 480 k-points): 16 s on 16 vCPUs (AMD EPYC).", "Together these used 26 vCPU-minutes."]}}